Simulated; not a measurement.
{"formula": "Fe6AlSn", "space_group": "P4/mmm", "property": "Bader charges", "method": {"name": "r²SCAN, with Bader's analysis of the density", "program": "our DFT code", "known_error": "In our tests on over 100 crystals, our DFT code's and VASP's mean charges of an element differed by 0.01 e in the median, and by about 0.3 e at most, in perchlorates, where our DFT code's match a calculation with all the electrons."}, "notes": ["Sites are numbered by element in the order of the structure's list, and are given only where an element's atoms differ by 0.05 e or more.", "A Bader charge is not an oxidation state: in a salt it's usually smaller, and in an alloy it also counts how the atoms share the space.", "Our own script averages the atoms' charges, and gives any maximum of the density on a bond between two like atoms of a non-metal or metalloid to those atoms.", "Electrons between the atoms, as in an electride, count as an atom's unless the density has a maximum there.", "The values leave out spin–orbit coupling.", "The remaining notes are on the crystal's structure and ground state.", "r²SCAN puts the magnetic metals Cr, Fe and Co too low in energy beside many of their compounds, so one that has been made can seem unstable, most of all where that element is among its competing phases. r²SCAN puts grey tin, the reference for Sn, about 0.1 eV per atom too far below white tin, the metal (against the real difference in Mehl et al., arXiv:2010.07168). So a metal's formation energy can be about 0.1 eV too high for each Sn atom, as our fit to measured intermetallics also finds, with a wide scatter. That changes its energy above the hull only where elemental Sn is a competing phase.", "r²SCAN can give a metal moments that are too large, or that the real one lacks, and can choose the wrong order."], "caution": "The crystal's structure or ground state is in some doubt; see the notes after the results.", "structure": {"cell": {"a": 3.92, "c": 6.76}, "sites": [["Fe", "1a", 0, 0, 0], ["Fe", "1d", 0.5, 0.5, 0.5], ["Fe", "4i", 0, 0.5, 0.2638], ["Al", "1b", 0, 0, 0.5], ["Sn", "1c", 0.5, 0.5, 0]], "relaxed_in": "r²SCAN", "starting_structure": "a calculated one from the Open Quantum Materials Database"}, "values": {"mean_charges_e": {"Fe": -0.23, "Al": 1.45, "Sn": -0.08}, "charges_of_unlike_sites_e": {"Fe1": 0.04, "Fe2": -0.14, "Fe3": -0.32}, "mean_basin_volumes_Å3": {"Fe": 13.2, "Al": 7.5, "Sn": 17.4}}, "ground_state": {"method": "r²SCAN", "program": "our DFT code", "energy_above_hull_meV_per_atom": 86, "magnetic_order": "ferromagnetic"}, "notes_on_the_results": {"notes": ["The remaining notes are on the crystal's structure and ground state.", "The crystal's relaxation moved far from the starting structure."]}, "run_times": {"this_property": ["Our DFT code, r²SCAN single point with Bader charges (8 atoms, 810 k-points, spin-polarised): 66 s on 4 vCPUs (AMD EPYC)."]}}